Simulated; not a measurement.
{"series": "Core levels after a step on hydroxylated hexagonal La₂O₃(0001), with 10.0 OH per nm²: AlMe₂Cl monomer loses one Me after another, the first as it arrives from the gas", "what_changes": "the number of ligands already lost", "about": "These values are gathered from the members' own records, and the series may have further members that aren't given here. A pair of members is compared in the methods that have both. The methods disagree on it if two put it in opposite orders, each by more than any stated margin, and it's otherwise too close to tell if one is within that margin. Signs are counted likewise. A percentage is null where the mean size is within the margin. Agreement between methods doesn't show that they're right.", "quantities": [{"quantity": "Al 2p3/2 binding energy from the clean face's vacuum level, in eV", "methods_and_checks": ["Plane-wave PAW DFT in VASP 6.6.1, as the difference of total energies with and without a core hole, corrected on a surface for the hole's periodic images. Each functional takes the same structure, which r²SCAN+rVV10 in our DFT code relaxed, mostly from a learned potential's proposal. Each element's binding energies are tied to one measured line, so the functionals' agreement on their size shows little, and it's their changes between members that test them. The runs have a frozen core, and on our test molecules r²SCAN's 2p shifts of Al, Si, P and S were on average 6 to 7% larger than all-electron PySCF's, by up to 0.6 eV, and some metals' were off by as large a share or more. A small shift whose initial- and final-state parts nearly cancel can be off by a larger one. A member with unlike atoms of an element gives the sort that its note names. Unless the quantity names an element, that atom can be of another element from one member to the next, as the one that binds comes first. Outside metals each face has its own zero, its vacuum level, so a change of binding energy between faces includes that of their potentials, and spectra wouldn't show it as it stands. Members can differ in their site and coverage, and their own records have the known errors."], "members": [{"member": "0", "note": "2p3/2 of Al in CH3AlCl, bonded to C and Cl, and to 2 O of the surface; its own record has a doubt; its sort is unchecked against measurements. Its energy was slow to settle, as La₂O₃'s is without a hole too.", "r²SCAN": 77.19, "HSE06": 77.15, "PBEsol": 77.04}, {"member": "1", "note": "2p3/2 of Al in AlCl, bonded to Cl, and to 3 O of the surface; its own record has a doubt; its sort is unchecked against measurements. Its energy was slow to settle, as La₂O₃'s is without a hole too.", "r²SCAN": 76.7, "HSE06": 76.62, "PBEsol": 76.54}], "agreement": {"margin": 0.1, "all methods": {"on_each_member's_sign": {"agree": 2, "disagree": 0}, "on_each_pair's_order": {"agree": 1, "disagree": 0}}, "HSE06 against r²SCAN": {"on_each_member's_sign": {"agree": 2, "disagree": 0}, "on_each_pair's_order": {"agree": 1, "disagree": 0}, "mean_difference": -0.06, "mean_absolute_difference_as_percent_of_the_mean_size": 0.1, "mean_absolute_difference_in_changes_between_members_as_percent_of_their_mean_size": 8.2}, "PBEsol against r²SCAN": {"on_each_member's_sign": {"agree": 2, "disagree": 0}, "on_each_pair's_order": {"agree": 1, "disagree": 0}, "mean_difference": -0.155, "mean_absolute_difference_as_percent_of_the_mean_size": 0.2, "mean_absolute_difference_in_changes_between_members_as_percent_of_their_mean_size": 2.0}}}, {"quantity": "Cl 2p3/2 binding energy from the clean face's vacuum level, in eV", "methods_and_checks": ["Plane-wave PAW DFT in VASP 6.6.1, as the difference of total energies with and without a core hole, corrected on a surface for the hole's periodic images. Each functional takes the same structure, which r²SCAN+rVV10 in our DFT code relaxed, mostly from a learned potential's proposal. Each element's binding energies are tied to one measured line, so the functionals' agreement on their size shows little, and it's their changes between members that test them. The runs have a frozen core, and on our test molecules r²SCAN's 2p shifts of Al, Si, P and S were on average 6 to 7% larger than all-electron PySCF's, by up to 0.6 eV, and some metals' were off by as large a share or more. A small shift whose initial- and final-state parts nearly cancel can be off by a larger one. A member with unlike atoms of an element gives the sort that its note names. Unless the quantity names an element, that atom can be of another element from one member to the next, as the one that binds comes first. Outside metals each face has its own zero, its vacuum level, so a change of binding energy between faces includes that of their potentials, and spectra wouldn't show it as it stands. Members can differ in their site and coverage, and their own records have the known errors."], "members": [{"member": "0", "note": "2p3/2 of Cl in CH3AlCl, bonded to Al, and to La of the surface; its own record has a doubt; its sort is unchecked against measurements. Its energy was slow to settle, as La₂O₃'s is without a hole too.", "r²SCAN": 202.97, "HSE06": 202.95, "PBEsol": 202.97}, {"member": "1", "note": "2p3/2 of Cl in AlCl, bonded to Al; its own record has a doubt; its sort is unchecked against measurements. Its energy was slow to settle, as La₂O₃'s is without a hole too.", "r²SCAN": 202.57, "HSE06": 202.56, "PBEsol": 202.58}], "agreement": {"margin": 0.1, "all methods": {"on_each_member's_sign": {"agree": 2, "disagree": 0}, "on_each_pair's_order": {"agree": 1, "disagree": 0}}, "HSE06 against r²SCAN": {"on_each_member's_sign": {"agree": 2, "disagree": 0}, "on_each_pair's_order": {"agree": 1, "disagree": 0}, "mean_difference": -0.015, "mean_absolute_difference_as_percent_of_the_mean_size": 0.0, "mean_absolute_difference_in_changes_between_members_as_percent_of_their_mean_size": 2.5}, "PBEsol against r²SCAN": {"on_each_member's_sign": {"agree": 2, "disagree": 0}, "on_each_pair's_order": {"agree": 1, "disagree": 0}, "mean_difference": 0.005, "mean_absolute_difference_as_percent_of_the_mean_size": 0.0, "mean_absolute_difference_in_changes_between_members_as_percent_of_their_mean_size": 2.5}}}, {"quantity": "shift from the substrate's own line, of a surface atom that the species has changed, in eV", "methods_and_checks": ["Plane-wave PAW DFT in VASP 6.6.1, as the difference of total energies with and without a core hole, corrected on a surface for the hole's periodic images. Each functional takes the same structure, which r²SCAN+rVV10 in our DFT code relaxed, mostly from a learned potential's proposal. Each element's binding energies are tied to one measured line, so the functionals' agreement on their size shows little, and it's their changes between members that test them. The runs have a frozen core, and on our test molecules r²SCAN's 2p shifts of Al, Si, P and S were on average 6 to 7% larger than all-electron PySCF's, by up to 0.6 eV, and some metals' were off by as large a share or more. A small shift whose initial- and final-state parts nearly cancel can be off by a larger one. A member with unlike atoms of an element gives the sort that its note names. Unless the quantity names an element, that atom can be of another element from one member to the next, as the one that binds comes first. Outside metals each face has its own zero, its vacuum level, so a change of binding energy between faces includes that of their potentials, and spectra wouldn't show it as it stands. Members can differ in their site and coverage, and their own records have the known errors."], "members": [{"member": "0", "note": "1s of surface O bonded to 3 La, and to Al of the species; its own record has a doubt; its sort is unchecked against measurements. Its energy was slow to settle, as La₂O₃'s is without a hole too.", "r²SCAN": 0.82, "HSE06": 0.86, "PBEsol": 0.72}, {"member": "1", "note": "1s of surface O bonded to 2 La, and to Al of the species; its own record has a doubt; its sort is unchecked against measurements. Its energy was slow to settle, as La₂O₃'s is without a hole too.", "r²SCAN": 0.42, "HSE06": 0.43, "PBEsol": 0.35}], "agreement": {"margin": 0.1, "all methods": {"on_each_member's_sign": {"agree": 2, "disagree": 0}, "on_each_pair's_order": {"agree": 1, "disagree": 0}}, "HSE06 against r²SCAN": {"on_each_member's_sign": {"agree": 2, "disagree": 0}, "on_each_pair's_order": {"agree": 1, "disagree": 0}, "mean_difference": 0.025, "mean_absolute_difference_as_percent_of_the_mean_size": 4.0, "mean_absolute_difference_in_changes_between_members_as_percent_of_their_mean_size": 7.5}, "PBEsol against r²SCAN": {"on_each_member's_sign": {"agree": 2, "disagree": 0}, "on_each_pair's_order": {"agree": 1, "disagree": 0}, "mean_difference": -0.085, "mean_absolute_difference_as_percent_of_the_mean_size": 13.7, "mean_absolute_difference_in_changes_between_members_as_percent_of_their_mean_size": 7.5}}}]}